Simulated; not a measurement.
{"formula": "Rb3Cu2InF9", "space_group": "C2/m", "property": "plasma frequency and Fermi velocity", "method": {"name": "r²SCAN+U (U = 3 eV on Cu)", "program": "The DFT code and BoltzTraP2 26.3.1", "known_error": "In our tests on 28 metals, its plasma frequencies missed the measured ones by 13% in the median and were mostly too high, most of all in the magnets Fe and FeSn, at 1.7 and 2.6 times the measured."}, "notes": ["BoltzTraP2 interpolated the bands from 656 irreducible k-points. The sums over the Fermi surface are at 300 K, without spin–orbit coupling. The plasma frequency is Drude's, unscreened. All electrons are taken to have one mean free path λ, which isn't calculated. Correlations that make electrons heavier are left out.", "These figures depend on the U, and this method can leave a real Mott insulator metallic.", "These are the figures of the magnetic order that is given, and can change much with that order.", "The remaining notes are on the crystal's structure and ground state.", "r²SCAN+U can choose the wrong magnetic order, or give one to a crystal that really has none.", "With a U, an order of the d orbitals can distort a crystal far more than it really does."], "caution": "Some of these results are doubtful; see the notes after them.", "values": {"plasma_frequency_eV": 0.32, "rms_fermi_velocity_1e5_m_per_s": 1.25, "resistivity_times_mean_free_path_1e-16_ohm_m2": 752, "lowest_plasma_frequency_eV": 0.18, "highest_plasma_frequency_eV": 0.49, "resistivity_times_mean_free_path_along_best_axis_1e-16_ohm_m2": 374, "resistivity_times_mean_free_path_along_worst_axis_1e-16_ohm_m2": null, "spin_polarisation_of_current_percent": -100}, "structure": {"cell": {"a": 10.157, "b": 6.064, "c": 7.361, "beta": 92.72}, "sites": [["Rb", "2a", 0, 0, 0], ["Rb", "4i", 0.332, 0, 0.3149], ["Cu", "4i", 0.3342, 0, 0.8473], ["In", "2c", 0, 0, 0.5], ["F", "2b", 0, 0.5, 0], ["F", "4e", 0.25, 0.25, 0], ["F", "4i", 0.1737, 0, 0.6652], ["F", "8j", 0.0784, 0.2433, 0.3385]], "relaxed_in": "r²SCAN+U (U = 3 eV on Cu)", "starting_structure": "a calculated one from the Alexandria database"}, "ground_state": {"method": "r²SCAN+U", "program": "dft", "energy_above_hull_meV_per_atom": 39, "magnetic_order": "ferromagnetic", "kind_of_order_is_decided_in_this_method": false}, "notes_on_the_results": {"notes": ["The plasma frequency is 0.49 eV at 11° from [101], 0.20 along b and 0.18 at 23° from c, with a root mean square of 0.32.", "The resistivity times λ is 374 × 10⁻¹⁶ Ω m² at 11° from [101], 1300 along b and 1800 at 23° from c, with a harmonic mean of 752. A product of over 999 isn't given as a value, since it is only rough, and the k-mesh's noise can make it far too low.", "The mean plasma frequency is 0.00 eV for the majority spin and 0.32 eV for the minority spin, which add in squares. In these sums the two spins have 0.00 and 0.04 states per eV and atom. With one relaxation time, the current's spin polarisation is 100%, in favour of the minority spin.", "A plasma frequency under 0.2 eV may be mostly the k-mesh's noise.", "In this method it has few carriers, whose number rests on a slight overlap of the bands, so these figures are only rough.", "The remaining notes are on the crystal's structure and ground state.", "The crystal's relaxation began in space group P-3m1 with 15 atoms in the primitive cell, and didn't keep that symmetry.", "The lowest calculated mixture of competing phases rests on the fitted energy of Cu, with which that metal's compounds are usually off by 0.1 eV for each of its atoms, and seldom by over 0.3. Alloys and other metal-rich compounds of Cu are left out in r²SCAN+U, and one of them might lower the mixture.", "The magnetic order is undecided, since the lowest states are too close to rank with confidence.", "The crystal comes out as a metal with its U, which suits insulators: a U favours moments, and an order of charges or orbitals that would open a gap can be missed."]}, "run_times": {"this_property": ["r²SCAN+U single point with band energies, 6 runs (15 atoms, 384 k-points, spin-polarised): from 54 s (bands at 93 k-points) to 98 s (bands at 320 k-points) on 16 vCPUs (Intel Xeon), summing to 6.8 min.", "BoltzTraP2, band interpolation and Boltzmann transport, 3 runs (15 atoms, 2 bands): from 2 s (262 irreducible k-points) to 3 s (656 irreducible k-points) on 4 vCPUs (AMD EPYC), summing to 8 s.", "Together these used 1.8 vCPU-hours."]}}